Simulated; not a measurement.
{"reaction": "GeHMe3 → GeHMe2 + Me", "what": "Loss of Me from trimethylgermane as a radical, in the gas", "ligands": {"Me": "methyl"}, "about": "Each species is calculated as one uncharged molecule in vacuum, in its lowest form found, whatever its form in a real solid, liquid or vapour. Molecules are chosen to fill series, and some have never been made.", "series": ["Loss of Me from MHMe3 as a radical, in the gas", "Loss of X from GeHX3 as a radical, in the gas", "Loss of Me from GeMe3Z as a radical, in the gas", "Loss of Me from GeMeₙH₄₋ₙ as a radical, in the gas"], "method": {"program": "The DFT code, in Gaussian basis sets, with all electrons and scalar relativity (X2C).", "structures": "Shapes, conformers and spins were searched with the learned potential OrbMol-v2. The lowest few of each spin were then relaxed in PBE0-D3(BJ), which also gave the harmonic vibrations. That used x2c-TZVPPall on C and H, and the energies' basis on other atoms.", "energies": "Single points on those structures, each with a search for lower electronic states, in x2c-TZVPPall (quadruple zeta from K on) with added diffuse functions, and with no counterpoise correction. Open shells are unrestricted, and so is a singlet where that lowers it. Each species has the spin that is lowest in ωB97M-V, which is the main method. ωB97M(2) is a double hybrid.", "CCSD(T)": "On restricted Hartree–Fock orbitals, in x2c-TZVPPall, plus MP2's change on going to x2c-QZVPPall with added diffuse functions. Hf to Hg instead have cc-pwCVTZ-PP and cc-pwCVQZ-PP, with core potentials. The valence is correlated, with any shells just under it, and the rest is frozen. It isn't extrapolated to a complete basis.", "thermal_terms": "An ideal gas at 1 bar, of rigid rotors with PBE0-D3(BJ)'s unscaled harmonic vibrations. The entropy of modes under about 100 cm⁻¹ is damped by Grimme's formula. Only one conformer counts, so entropies and free energies of floppy molecules are rough. All the methods share these terms, and the spin–orbit shift.", "charges_and_bond_orders": "Intrinsic charges and spin populations come from the DFT code's own form of intrinsic atomic orbitals, and bond orders are Wiberg–Mayer indices in similar orbitals.", "spin_orbit_coupling": "Only degenerate radicals' first-order lowering is counted, from their PBE0 orbitals, or for a free atom from the DFT code's built-in PBE atom."}, "check_against_measurements": "On 36 measured main-group bond enthalpies (nearly all to H, halogens or alkyls, and none of them to Ga or In), ωB97M-V is off by a mean of 10 kJ/mol (3.1%), and passes the marks that were set beforehand. Its changes between like molecules are 18% off, and 40 of the 40 clear ones have the right sign. The other methods' mean errors are PBE0-D3(BJ) 4.7% on 39, r²SCAN-D4 5.4% on 39, ωB97M(2) 3.3%, CCSD(T) 3.3% on 38. Cases that the two ωB97M functionals were probably fitted to don't count for those.", "check_of_the_search": "Of 139 random reactions that were searched again, with 2.5 times the effort and other random starts, 0 of 263 species and 2 of 32 saddles came out over 4 kJ/mol lower. The largest fall in a barrier was 41 kJ/mol (13%). The reaction enthalpies moved by a mean of 0.1 kJ/mol (0.04%). That leaves out 1 whose repeat hadn't ended.", "products_less_reactants": {"enthalpy_at_298_K_kJ_per_mol": {"ωB97M-V": 333.7, "PBE0-D3(BJ)": 326.0, "r²SCAN-D4": 309.2, "ωB97M(2)": 340.9, "CCSD(T)": 336.3}, "agreement": "The 5 values agree on its sign. They span 32 kJ/mol, or 10% of ωB97M-V's.", "its_parts_kJ_per_mol": {"ωB97M-V electronic energy": 349.9, "spin–orbit shift": 0.0, "PBE0-D3(BJ) zero-point energy": -21.5, "heating to 298 K": 5.2}, "PBE0-D3(BJ)_entropy_at_298_K_J_per_mol_K": 169, "ωB97M-V_Gibbs_energy_at_1_bar_kJ_per_mol": {"298 K": 283, "500 K": 249, "700 K": 214}, "D3(BJ)_dispersion's_part_of_PBE0's_value_kJ_per_mol": 6.7}, "the_broken_bond_in_PBE0-D3(BJ)": {"ligand": "Me", "distances_Å": {"Ge–C": 1.95}, "bond_order": 0.93, "relaxed_force_constant_N_per_m": 259, "ligand's_intrinsic_charge_e": -0.25, "ligand's_Bader_charge_e": -0.39, "electronic_energy_to_part_the_unrelaxed_fragments_kJ_per_mol": 376, "their_relaxation_afterwards_kJ_per_mol": {"the rest": -1, "the ligand": -34}}, "ceilings_on_the_rate": {"method": "A rough ceiling, as no path was searched: the equilibrium constant, times the rate at which the two products would rejoin if every collision of hard spheres 5 Å across did so, and at most kT/h. A barrier to rejoining, a change of spin or the need to line up makes the real rate lower, perhaps by powers of ten. It's the forward rate alone, in the high-pressure limit, so a small molecule at a reactor's pressure can be far slower, and a surface far faster. The rates aren't checked against measurements, and an error of 10 kJ/mol changes one 8-fold at 300 °C. The methods share their entropies, whose error can be tenfold too, and isn't in the spread.", "200 °C": {"log10_of_the_rate_per_s": {"ωB97M-V": -17.9, "PBE0-D3(BJ)": -17.1, "r²SCAN-D4": -15.2, "ωB97M(2)": -18.7, "CCSD(T)": -18.2}, "spread_across_methods_in_powers_of_ten": 3.5, "in_ωB97M-V": {"set_by": "the products' parting", "ΔH_kJ_per_mol": 334, "log10_of_the_prefactor_of_exp(−ΔH/RT)_per_s": 19.0}}, "300 °C": {"log10_of_the_rate_per_s": {"ωB97M-V": -11.5, "PBE0-D3(BJ)": -10.8, "r²SCAN-D4": -9.3, "ωB97M(2)": -12.2, "CCSD(T)": -11.8}, "spread_across_methods_in_powers_of_ten": 2.9, "in_ωB97M-V": {"set_by": "the products' parting", "ΔH_kJ_per_mol": 334, "log10_of_the_prefactor_of_exp(−ΔH/RT)_per_s": 18.9}}, "400 °C": {"log10_of_the_rate_per_s": {"ωB97M-V": -7.0, "PBE0-D3(BJ)": -6.4, "r²SCAN-D4": -5.1, "ωB97M(2)": -7.6, "CCSD(T)": -7.2}, "spread_across_methods_in_powers_of_ten": 2.5, "in_ωB97M-V": {"set_by": "the products' parting", "ΔH_kJ_per_mol": 333, "log10_of_the_prefactor_of_exp(−ΔH/RT)_per_s": 18.8}}}, "species": [{"species": "GeHMe3", "name": "trimethylgermane", "formula": "C3H10Ge", "spin": "singlet", "starts_relaxed": {"by the learned potential": 16, "by DFT, until clearly higher": 1}, "in_PBE0-D3(BJ)": {"bonds_to_the_centre": [{"ligand": "H", "count": 1, "distances_Å": {"Ge–H": 1.539}, "bond_order": 0.93, "relaxed_force_constant_N_per_m": 255, "ligand's_intrinsic_charge_e": -0.12}, {"ligand": "Me", "count": 3, "distances_Å": {"Ge–C": 1.95}, "bond_order": 0.93, "relaxed_force_constant_N_per_m": 259, "ligand's_intrinsic_charge_e": -0.25}], "angles_degrees": {"C–Ge–C": [110], "C–Ge–H": [109]}, "centre's_charge_e": {"intrinsic": 0.86, "Bader": 1.55}, "dipole_moment_D": 0.51, "highest_filled_level_eV": -8.25, "orbital_gap_eV": 8.06, "zero_point_energy_kJ_per_mol": 308.7, "entropy_at_298_K_J_per_mol_K": 348, "strongest_harmonic_infrared_bands_[cm⁻¹,km/mol]": [[601, 93], [845, 185], [863, 59], [2094, 179], [3147, 56]], "atoms_Å": "Ge 0.000 0.000 0.000; H 0.802 0.991 -0.862; C -1.352 0.980 1.007; H -0.884 1.719 1.659; H -1.932 0.293 1.624; H -2.035 1.498 0.332; C -0.859 -1.306 -1.164; H -1.434 -2.017 -0.569; H -0.113 -1.858 -1.738; H -1.536 -0.812 -1.862; C 1.216 -0.905 1.227; H 0.664 -1.613 1.847; H 1.983 -1.451 0.678; H 1.708 -0.184 1.881"}}, {"species": "GeHMe2", "name": "hydridodimethylgermanium", "formula": "C2H7Ge", "spin": "doublet", "⟨S²⟩_in_ωB97M-V": 0.751, "starts_relaxed": {"by the learned potential": 16, "by DFT, until clearly higher": 1}, "in_PBE0-D3(BJ)": {"bonds_to_the_centre": [{"ligand": "H", "count": 1, "distances_Å": {"Ge–H": 1.546}, "bond_order": 0.94, "relaxed_force_constant_N_per_m": 243, "ligand's_intrinsic_charge_e": -0.1}, {"ligand": "Me", "count": 2, "distances_Å": {"Ge–C": 1.958}, "bond_order": 0.96, "relaxed_force_constant_N_per_m": 243, "ligand's_intrinsic_charge_e": -0.22}], "angles_degrees": {"C–Ge–C": [111], "C–Ge–H": [110]}, "centre's_charge_e": {"intrinsic": 0.55, "Bader": 1.07}, "centre's_intrinsic_spin_population": 0.89, "dipole_moment_D": 0.84, "highest_filled_level_eV": -5.5, "orbital_gap_eV": 3.39, "zero_point_energy_kJ_per_mol": 209.0, "entropy_at_298_K_J_per_mol_K": 322, "strongest_harmonic_infrared_bands_[cm⁻¹,km/mol]": [[597, 49], [835, 52], [853, 87], [2048, 181], [3049, 16]], "atoms_Å": "Ge 0.000 0.000 0.000; H -0.546 -0.713 -1.258; C -1.225 1.426 0.547; H -0.860 1.908 1.454; H -1.291 2.175 -0.246; H -2.220 1.024 0.735; C 1.785 0.721 -0.356; H 2.186 1.191 0.542; H 1.724 1.472 -1.147; H 2.463 -0.069 -0.674"}}, {"species": "Me", "name": "methyl radical", "formula": "CH3", "smiles": "[CH3]", "spin": "doublet", "⟨S²⟩_in_ωB97M-V": 0.753}], "run_times": ["search over shapes, conformers and spins, with the learned potential OrbMol-v2, 3 runs (4 to 14 atoms): 14 to 32 s each on 4 vCPUs (AMD EPYC).", "PBE0-D3(BJ) relaxations and vibrations, in the DFT code, 3 runs (4 to 14 atoms): 14 to 116 s each on 4 vCPUs (AMD EPYC, Intel Xeon).", "single points in four functionals, with PBE0's charges and bond orders, in the DFT code, 3 runs (4 to 14 atoms): 15 to 69 s each on 4 vCPUs (AMD EPYC).", "CCSD(T) in a triple-zeta basis, and MP2 in a quadruple-zeta one, in the DFT code (14 atoms): 48 s on 16 vCPUs (AMD EPYC).", "CCSD(T) in a triple-zeta basis, and MP2 in a quadruple-zeta one, in the DFT code (10 atoms): 88 s on 8 vCPUs (AMD EPYC).", "CCSD(T) in a triple-zeta basis, and MP2 in a quadruple-zeta one, in the DFT code (4 atoms): 4 s on 4 vCPUs (AMD EPYC).", "PBE0-D3(BJ) single points of the two unrelaxed fragments, in the DFT code (10 atoms): 7 s on 4 vCPUs (AMD EPYC)."]}